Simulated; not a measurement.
{"formula": "Na6MnSe4", "space_group": "P6_3mc", "property": "orbital make-up of the electronic states", "method": {"name": "r²SCAN+rVV10, with Löwdin's projections of the states", "program": "our DFT code", "known_error": "In our tests on 61 crystals, our DFT code and VASP agreed within 0.05 eV on a centre and 1 point on a share nine times in ten, but another choice of orbitals often changes a share by 10 to 60% of itself, and typically moves a centre by 0.1 eV, or by 0.3 for an early metal's d and 0.7 for a metal's p."}, "notes": ["Our DFT code projects the states on free atoms' orbitals, made orthogonal by Löwdin's method, and our own script averages over energy, so counts and shares are approximate.", "A shell's centre is the mean energy of the middle 80% of its filled states, over all its element's atoms, and its marks are the means around their 10% and 90% points. Its count includes its share of the bonds, so a formally empty shell has one too.", "Energies are from the valence-band top, and states are counted down to −12 eV, or −17 for Se 4p. A shell may have gaps between its marks, so its centre is a mean and needn't be a level. Weight in a distant band can pull a mark far out, and the centre too.", "The shares of the highest filled and the lowest empty state are means over any states that are degenerate with them. Those within 0.3 eV can differ, since a flatter band nearby can outweigh that state.", "These states are calculated without spin–orbit coupling, which would split Se 4p.", "The remaining notes are on the crystal's structure and ground state.", "Without a U, the gap in r²SCAN+rVV10 of a compound with moments on an open d shell can be several times too narrow.", "r²SCAN+rVV10 can choose the wrong magnetic order, or give one to a crystal that really has none."], "caution": "Some of these results are doubtful; see the notes after them.", "values": {"filled_shells": {"Mn 3d": {"electrons_per_atom": 5.4, "centre_eV": -2.36, "lower_mark_eV": -3.2, "upper_mark_eV": -0.4}, "Se 4p": {"electrons_per_atom": 5.3, "centre_eV": -1.74, "lower_mark_eV": -3.1, "upper_mark_eV": -0.6}}, "shares_within_0.3_eV_of_the_valence_band_top_percent": {"Se 4p": 70, "Mn 3d": 26, "the rest": 5}, "shares_within_0.3_eV_of_the_conduction_band_bottom_percent": {"Se 4p": 4, "Mn 3d": 4, "the rest": 92}, "shares_of_the_highest_filled_state_percent": {"Se 4p": 74, "Mn 3d": 23, "the rest": 3}, "shares_of_the_lowest_empty_state_percent": {"the rest": 100}}, "structure": {"cell": {"a": 9.308, "c": 7.144}, "sites": [["Na", "6c", 0.1476, 0.8524, 0], ["Na", "6c", 0.4702, 0.5298, 0.3298], ["Mn", "2b", "1/3", "2/3", 0.7099], ["Se", "2b", "1/3", "2/3", 0.0635], ["Se", "6c", 0.1849, 0.8151, 0.6011]], "relaxed_in": "r²SCAN+rVV10", "starting_structure": "a measured one from the Crystallography Open Database"}, "ground_state": {"method": "r²SCAN+rVV10", "program": "our DFT code", "energy_above_hull_meV_per_atom": 0, "magnetic_order": "antiferromagnetic"}, "notes_on_the_results": {"notes": ["The rest of the states lies in shells that aren't named, such as most elements' outer s, or in no orbital, as between the atoms. At the conduction-band bottom it is so large that the named shells are a poor description. Most metals' empty p shells aren't projected on, so their neighbours' counts and shares take in part of that weight."]}, "run_times": {"this_property": ["Our DFT code, r²SCAN+rVV10 single point with density of states (44 atoms, 4×4×4 k-mesh, 7×7×7 k-mesh for the density of states, spin-polarised): 18 min on 16 vCPUs (AMD EPYC)."]}}